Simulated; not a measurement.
{"formula": "Ga3AlN4", "space_group": "P-43m", "property": "orbital make-up of the electronic states", "method": {"name": "r²SCAN, with Löwdin's projections of the states", "program": "our DFT code", "known_error": "In our tests on 61 crystals, our DFT code and VASP agreed within 0.05 eV on a centre and 1 point on a share nine times in ten, but another choice of orbitals often changes a share by 10 to 60% of itself, and typically moves a centre by 0.1 eV, or by 0.3 for an early metal's d and 0.7 for a metal's p."}, "notes": ["Our DFT code projects the states on free atoms' orbitals, made orthogonal by Löwdin's method, and our own script averages over energy, so counts and shares are approximate.", "A shell's centre is the mean energy of the middle 80% of its filled states, over all its element's atoms, and its marks are the means around their 10% and 90% points. Its count includes its share of the bonds, so a formally empty shell has one too.", "What a shell has below the lowest energy that is counted, as in the 2s bands of N, O and F, is left out, so its count can be short.", "Energies are from the valence-band top, and states are counted down to −12 eV, or −17 for Ga 4s. A shell may have gaps between its marks, so its centre is a mean and needn't be a level. Weight in a distant band can pull a mark far out, and the centre too.", "The shares of the highest filled and the lowest empty state are means over any states that are degenerate with them. Those within 0.3 eV can differ, since a flatter band nearby can outweigh that state.", "The remaining notes are on the crystal's structure and ground state.", "The gap in r²SCAN is typically 20 to 30% too narrow, by our tests."], "caution": "Some of these results are doubtful; see the notes after them.", "values": {"filled_shells": {"Ga 4s": {"electrons_per_atom": 0.7, "centre_eV": -7.06, "lower_mark_eV": -15.5, "upper_mark_eV": -3.0}, "Ga 4p": {"electrons_per_atom": 1.0, "centre_eV": -3.12, "lower_mark_eV": -6.6, "upper_mark_eV": -1.1}, "Al 3p": {"electrons_per_atom": 0.8, "centre_eV": -3.27, "lower_mark_eV": -6.9, "upper_mark_eV": -1.4}, "N 2p": {"electrons_per_atom": 4.3, "centre_eV": -2.61, "lower_mark_eV": -5.6, "upper_mark_eV": -0.7}}, "shares_within_0.3_eV_of_the_valence_band_top_percent": {"N 2p": 91, "Ga 4p": 4, "the rest": 4}, "shares_within_0.3_eV_of_the_conduction_band_bottom_percent": {"Ga 4s": 37, "N 2p": 7, "Ga 4p": 4, "the rest": 52}, "shares_of_the_highest_filled_state_percent": {"N 2p": 93, "Ga 4p": 3, "the rest": 5}, "shares_of_the_lowest_empty_state_percent": {"Ga 4s": 42, "N 2p": 2, "the rest": 56}}, "structure": {"cell": {"a": 4.466}, "sites": [["Ga", "3c", 0, 0.5, 0.5], ["Al", "1a", 0, 0, 0], ["N", "4e", 0.2447, 0.2447, 0.2447]], "relaxed_in": "r²SCAN", "starting_structure": "a calculated one from the Open Quantum Materials Database"}, "ground_state": {"method": "r²SCAN", "program": "our DFT code", "energy_above_hull_meV_per_atom": 12, "magnetic_order": "none"}, "notes_on_the_results": {"notes": ["The rest of the states lies in shells that aren't named, such as most elements' outer s, or in no orbital, as between the atoms. At the conduction-band bottom it is so large that the named shells are a poor description.", "The remaining notes are on the crystal's structure and ground state.", "Another structure of this formula, one from the Materials Project in space group Pm, lies 8 meV per atom below the crystal."]}, "run_times": {"this_property": ["Our DFT code, r²SCAN single point with density of states (8 atoms, 6×6×6 k-mesh, 13×13×13 k-mesh for the density of states): 25 s on 4 vCPUs (Intel Xeon)."]}}